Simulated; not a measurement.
{"material": "amorphous Ge₂₂Te₆₂Se₁₆", "family": "selector and phase-change alloys", "design": {"base": "Te", "second": "Se", "second_percent": 16, "third": "Ge", "third_percent": 22, "fourth": null, "fourth_percent": 0}, "nominal_atomic_percent": {"Ge": 22.0, "Se": 16.0, "Te": 62.0}, "method": "One cell of this glass, which learned potentials quenched from the melt and DFT then relaxed. One cell's values scatter about the glass's. The melts were cooled under a load, which was chosen to bring six trial glasses near their measured densities. So fast a quench leaves more disorder than a real glass has, and the composition may really crystallise or unmix. VASP then calculated the cells in r²SCAN+rVV10 at one k-point, without spin. A cell counts as relaxed if no force is over 0.15 eV/Å. A learned potential proposes how the ions follow a strain or a field, and directions in which it slides are pinned. That can leave one cell's modulus a fifth too high. The moduli are Voigt's averages, an upper bound. Neighbours are counted within 0.4 Å of the sum of their covalent radii but not across four-membered rings, and their means are over the atoms. The mean bond length averages each kind of bond's median. The formation energy is from the elements' crystals and molecules, whose runs had their own cutoff and k-meshes, with no correction. The electrons' responses are plain r²SCAN's. The spectrum is of independent electrons on a finer mesh, with the empty bands raised by HSE06's shift. Tauc's line is fitted where α is 100,000 to 400,000 per cm. The index is at 1550 nm, from that spectrum alone. The index leaves out the defects' absorption, below the Tauc gap or under 0.25 eV in r²SCAN. A nearly gapless cell's index can be a fifth from the others'.", "check_against_measurements": {"summary": "Against measurements on chalcogenide films and glasses, this method's mean error, and its root-mean-square error in a change, were: density 3% low and 4% (32 cases, and 1 with no value); Young's modulus 14% low and 20% (32 cases); index 7% high and 11% (18 cases); dielectric constant κ 4% high and 24% (8 cases, and 2 with no value); Tauc gap 22% low and 29% (27 cases). Over amorphous materials of all sorts, they were 1% high and 2% for 50 bond lengths, and 1% high and 13% for 53 coordination numbers. Between like materials the Tauc gap did no better than predicting no change. There were too few cases to judge dielectric constant κ. No formation energy or thermal conductivity was compared.", "properties": {"density": {"bar": "met", "least_change_taken_as_resolved": "10%"}, "Young's modulus": {"bar": "missed, with an error in a change of 20%, against a bar of 13% and 44% for predicting no change", "least_change_taken_as_resolved": "22%"}, "refractive index": {"bar": "missed, with an error in a change of 11%, against a bar of 3.5% and 22% for predicting no change", "least_change_taken_as_resolved": "13%"}, "mean bond length": {"bar": "missed, with an error in a change of 2.7% among films, against a bar of 2% and 22% for predicting no change", "least_change_taken_as_resolved": "4%"}, "mean coordination number": {"bar": "missed, with an error in a change of 13% (15% among films), against a bar of 10% and 69% for predicting no change", "least_change_taken_as_resolved": "17%"}}, "failed": {"Tauc gap, between like materials": "an error in a change of 29%, against a bar of 9% and 24% for predicting no change"}}, "atoms_in_the_cell": {"Ge": 22, "Se": 16, "Te": 62}, "density_g_per_cm3": 5.201, "youngs_modulus_gpa": 17.358, "mean_coordination": 2.6, "mean_bond_length_angstrom": 2.645, "formation_energy_ev_per_atom": 0.017, "bulk_modulus_gpa": 15.152, "shear_modulus_gpa": 6.63, "failures": [], "structure_from_the_learned_potential": {"cubic_cell_side_angstrom": 14.997, "positions_angstrom": {"Ge": [[12.6, 7.017, 3.817], [0.596, 5.356, 3.405], [13.915, 7.847, 5.817], [7.299, 12.339, 4.438], [5.698, 9.186, 4.446], [8.463, 5.203, 8.922], [5.176, 14.205, 1.853], [13.142, 12.253, 2.562], [1.816, 2.942, 1.178], [5.598, 7.343, 7.774], [4.072, 1.232, 4.56], [3.023, 1.384, 7.67], [13.485, 2.728, 11.495], [4.884, 11.869, 13.421], [6.914, 9.494, 12.616], [14.027, 11.95, 5.947], [14.831, 14.771, 7.496], [6.328, 2.55, 1.075], [9.852, 7.254, 12.822], [7.571, 8.319, 10.55], [11.811, 4.998, 12.55], [8.761, 6.747, 4.235]], "Se": [[7.969, 8.959, 5.149], [12.712, 4.689, 10.375], [3.152, 14.821, 2.906], [7.11, 9.132, 8.384], [0.874, 2.715, 11.559], [5.521, 0.593, 14.95], [9.935, 8.344, 10.704], [7.056, 14.453, 3.344], [12.709, 3.151, 13.724], [14.837, 3.225, 2.69], [14.35, 7.001, 2.22], [5.1, 11.471, 4.763], [6.869, 5.508, 7.029], [12.127, 7.143, 13.53], [9.448, 4.909, 12.559], [1.591, 0.078, 9.059]], "Te": [[8.104, 8.149, 14.493], [10.469, 11.358, 14.354], [10.281, 12.497, 10.48], [10.615, 3.242, 2.031], [6.646, 5.885, 10.954], [13.238, 10.156, 11.9], [9.245, 12.984, 1.172], [0.362, 1.412, 14.267], [1.513, 10.616, 9.835], [1.38, 4.939, 14.282], [4.515, 11.843, 1.017], [0.509, 13.933, 5.12], [11.467, 14.463, 12.796], [0.555, 5.8, 5.991], [3.739, 3.48, 9.02], [6.375, 2.482, 11.703], [9.763, 11.294, 7.91], [14.242, 12.691, 11.834], [3.238, 11.524, 7.94], [0.828, 6.851, 11.477], [2.734, 6.99, 0.573], [11.954, 4.722, 4.969], [5.013, 0.036, 6.675], [8.804, 1.664, 0.62], [3.8, 3.631, 12.987], [1.087, 4.105, 9.241], [5.556, 8.606, 1.901], [10.571, 6.428, 6.61], [4.358, 9.354, 13.027], [11.79, 11.649, 4.678], [6.692, 6.174, 2.595], [9.253, 2.309, 6.273], [8.772, 10.816, 2.942], [13.324, 1.951, 7.53], [12.388, 0.658, 10.426], [0.58, 9.08, 13.04], [5.26, 11.874, 9.828], [4.155, 6.897, 9.911], [12.573, 7.873, 8.019], [5.929, 14.845, 10.581], [7.358, 12.073, 12.528], [0.573, 9.839, 5.732], [0.662, 11.612, 2.556], [12.758, 10.481, 0.661], [7.639, 2.59, 8.649], [10.56, 7.756, 2.464], [8.205, 13.285, 6.782], [13.353, 12.795, 8.315], [3.378, 13.234, 11.733], [8.757, 0.02, 9.812], [9.038, 1.062, 12.691], [2.145, 14.32, 14.391], [11.05, 0.339, 6.948], [5.651, 4.692, 14.72], [3.123, 5.502, 2.842], [13.049, 14.677, 1.538], [1.864, 2.294, 5.49], [1.339, 7.994, 8.929], [5.878, 2.915, 3.643], [0.074, 12.36, 14.711], [11.465, 1.047, 3.447], [3.991, 7.813, 5.815]]}}, "structure_relaxed_by_dft": {"cubic_cell_side_angstrom": 15.095, "positions_angstrom": {"Ge": [[12.561, 7.015, 3.985], [0.522, 5.283, 3.449], [14.027, 7.912, 5.815], [7.259, 12.57, 4.38], [5.693, 9.376, 4.436], [8.558, 5.011, 8.981], [5.228, 14.386, 1.825], [13.23, 12.135, 2.6], [1.98, 3.092, 1.129], [5.808, 7.384, 7.85], [4.051, 1.193, 4.578], [3.041, 1.385, 7.75], [13.651, 2.674, 11.587], [5.035, 11.971, 13.459], [7.047, 9.492, 12.72], [14.075, 12.019, 6.032], [14.894, 14.879, 7.535], [6.268, 2.708, 1.175], [10.003, 7.21, 13.081], [7.768, 8.281, 10.691], [11.911, 4.885, 12.757], [8.895, 7.15, 4.436]], "Se": [[7.926, 9.324, 5.23], [12.74, 4.623, 10.537], [3.173, 14.854, 2.916], [7.448, 9.059, 8.471], [0.948, 2.762, 11.567], [5.383, 0.802, 15.08], [10.133, 8.302, 10.959], [7.083, 14.721, 3.314], [12.829, 2.974, 13.821], [0.004, 3.102, 2.664], [14.168, 6.746, 2.26], [5.021, 11.68, 4.562], [6.965, 5.469, 7.091], [12.281, 7.016, 13.782], [9.542, 4.872, 12.815], [1.539, 0.137, 9.115]], "Te": [[8.199, 8.178, 14.667], [10.535, 11.461, 14.404], [10.394, 12.578, 10.404], [10.859, 2.891, 1.994], [6.818, 5.859, 11.046], [13.34, 10.229, 11.964], [9.45, 13.225, 1.079], [0.562, 1.371, 14.425], [1.216, 10.741, 9.585], [1.323, 4.958, 14.225], [4.768, 11.972, 0.961], [0.47, 13.998, 5.186], [11.577, 14.411, 12.76], [0.439, 5.756, 6.033], [3.767, 3.542, 9.043], [6.32, 2.382, 11.803], [9.929, 11.485, 7.764], [14.325, 12.764, 11.958], [3.038, 11.815, 7.858], [0.849, 6.94, 11.34], [2.196, 7.17, 0.53], [11.616, 4.961, 5.376], [4.969, 15.056, 6.687], [8.735, 1.791, 0.617], [3.852, 3.738, 13.009], [1.093, 4.099, 9.253], [5.632, 8.528, 1.967], [10.564, 7.006, 6.916], [4.503, 9.417, 13.242], [11.82, 11.717, 4.766], [6.907, 6.244, 2.812], [9.228, 2.481, 6.472], [8.798, 11.122, 2.882], [13.406, 1.983, 7.507], [12.577, 0.618, 10.453], [0.685, 9.168, 12.904], [5.093, 11.928, 9.738], [4.334, 6.961, 9.974], [12.844, 8.176, 8.117], [5.762, 14.793, 10.645], [7.439, 12.082, 12.393], [0.561, 9.954, 5.519], [0.658, 11.328, 2.568], [12.818, 10.443, 0.611], [7.423, 2.504, 8.88], [10.657, 8.05, 2.607], [8.227, 13.449, 6.728], [13.504, 12.869, 8.464], [3.35, 13.362, 11.899], [8.751, 15.064, 9.833], [9.163, 0.894, 12.549], [2.227, 14.29, 14.589], [11.036, 0.466, 6.95], [5.632, 4.813, 14.818], [2.983, 5.787, 2.754], [13.423, 14.573, 1.64], [1.866, 2.253, 5.58], [1.681, 8.059, 8.874], [5.586, 3.143, 3.698], [0.198, 12.204, 14.901], [11.64, 0.713, 3.471], [4.127, 7.944, 5.941]]}}, "run_times": ["melt and quench on a learned NEP in LAMMPS, and an anneal on PET-MAD-S 1.6, 6 runs (100 atoms): 943 to 1,347 s each on 4 vCPUs (AMD EPYC).", "r²SCAN+rVV10 relaxation in VASP, 6 runs (100 atoms): 855 to 2,391 s each on 16 vCPUs (AMD EPYC).", "r²SCAN response to a field in VASP, with no result, 2 runs: 107 to 4,224 s each on 16 vCPUs (AMD EPYC, Intel Xeon).", "r²SCAN+rVV10 elastic constants in VASP, 6 runs (100 atoms): 962 to 1,403 s each on 16 vCPUs (AMD EPYC, Intel Xeon).", "HSE06 levels in VASP, 4 runs (100 atoms): 222 to 270 s each on 16 vCPUs (AMD EPYC).", "r²SCAN optical spectrum in VASP, 4 runs (100 atoms): 768 to 1,183 s each on 16 vCPUs (AMD EPYC).", "r²SCAN response to a field in VASP, 2 runs (100 atoms): 3,089 to 5,108 s each on 16 vCPUs (AMD EPYC).", "r²SCAN+rVV10 force constants in VASP, 2 runs (100 atoms): 658 to 868 s each on 16 vCPUs (AMD EPYC)."]}